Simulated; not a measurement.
{"formula": "BaRhGa2", "space_group": "Cmcm", "property": "relaxed structure and formation energy", "method": {"name": "r²SCAN", "program": "dft", "known_error": "On alloys and other crystals with few anions or none in our tests, it missed measured formation enthalpies by 0.05 eV per atom and volumes by 1.5% on average. Its competing phases and elements may have used any of our builds. Put on one zero, their energies agreed within 0.13 meV per atom in nine of ten, but about one magnetic run in fifty ended in another state."}, "notes": ["A learned potential took the relaxation's first steps, and DFT finished it. No distortion of lower symmetry was looked for, except any that an order of spins or orbitals brings, so the crystal may be unstable against one.", "The hull is built from a list of measured and predicted phases of these elements, in the same method. Most of those were relaxed by a learned potential and then loosely by DFT, which in a few left the potential's cell as it was.", "In our tests the cohesive energies of 22 transition metals missed by 0.4 eV per atom on average, and a compound carries its elements' errors in proportion.", "The states at the Fermi level are averaged over about 0.1 eV.", "The formation energy is relative to bcc Ba, fcc Rh and α-Ga.", "Our list of phases has no other structure of this formula, so none was compared."], "values": {"formation_energy_eV_per_atom": -0.629, "energy_above_hull_meV_per_atom": 55, "cohesive_energy_eV_per_atom": 3.92, "band_gap_eV": 0.0, "states_at_fermi_level_per_eV_per_atom": 0.51, "unenhanced_sommerfeld_coefficient_mJ_per_K2_per_mol_of_atoms": 1.19, "density_g_per_cm3": 6.82, "volume_Å3_per_atom": 23.11, "magnetic_order": "none", "dimensions_of_bonding": 3, "is_polar": false, "nearest_neighbours_Å": {"Rh–Ga": 2.56, "Ba–Rh": 3.08}, "neighbours": {"Ba": "3 Rh (1 at 3.08 and 2 at 3.55 Å), 10 Ga (2 at 3.49, 4 at 3.52 and 4 at 3.75 Å) and 2 Ba at 3.86 Å", "Rh": "6 Ga (4 at 2.56 and 2 at 2.57 Å) and 3 Ba (1 at 3.08 and 2 at 3.55 Å)", "Ga": "3 Rh (2 at 2.56 and 1 at 2.57 Å), 3 Ga (2 at 2.73 and 1 at 2.85 Å) and 5 Ba (1 at 3.49, 2 at 3.52 and 2 at 3.75 Å)"}, "lowest_mixture_of_other_formulas": [{"formula": "BaRh2Ga2", "space_group": "Fddd", "share_of_atoms": 0.625, "formation_energy_eV_per_atom": -0.747, "structure_is_by_analogy": true}, {"formula": "BaGa2", "space_group": "P6/mmm", "share_of_atoms": 0.375, "formation_energy_eV_per_atom": -0.577, "structure_is_from": "the Materials Project"}], "energy_above_that_mixture_meV_per_atom": 55}, "structure": {"cell": {"a": 4.201, "b": 11.886, "c": 7.405}, "sites": [["Ba", "4c", 0, 0.0457, 0.25], ["Rh", "4c", 0, 0.7868, 0.25], ["Ga", "8f", 0, 0.314, 0.0573]], "relaxed_in": "r²SCAN", "before_relaxation": {"source": "a guess, made by putting other elements into another crystal's structure, and relaxing or resizing it with learned potentials", "space_group": "Cmcm", "cell": {"a": 4.219, "b": 12.233, "c": 7.224}, "sites": [["Ba", "4c", 0, 0.0479, 0.25], ["Rh", "4c", 0, 0.7831, 0.25], ["Ga", "8f", 0, 0.3147, 0.0598]]}}, "notes_on_the_results": {"notes": ["The relaxed crystal is itself among the listed phases, one built by analogy with a form of BaRhIn₂.", "No lower state came from starting with parallel or opposed spins."]}, "run_times": {"relaxation_and_ground_state": ["The learned potential PET-MAD, first guess at the structure, which DFT may not use (8 atoms): 12 s on 4 vCPUs (AMD EPYC).", "r²SCAN single point, 7 runs (8 atoms): from 11 s (162 k-points, light settings) to 24 s (162 k-points, spin-polarised, light settings) on 4 vCPUs (AMD EPYC), summing to 1.9 min.", "r²SCAN single point, 4 runs (16 atoms, 96 k-points, spin-polarised, light settings): 11 to 13 s each on 16 vCPUs (AMD EPYC), summing to 48 s.", "r²SCAN relaxation (8 atoms, 225 k-points, 6 steps): 11 s on 16 vCPUs (AMD EPYC).", "r²SCAN single point with band energies (8 atoms, 240 k-points, bands at 204 k-points): 13 s on 16 vCPUs (AMD EPYC).", "Together these used 28 vCPU-minutes."]}}